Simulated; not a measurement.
{"formula": "Ca5Mg4Ag", "space_group": "P4/mmm", "property": "plasma frequency and Fermi velocity", "method": {"name": "r²SCAN", "program": "The DFT code and BoltzTraP2 26.3.1", "known_error": "In our tests on 28 metals, its plasma frequencies missed the measured ones by 13% in the median and were mostly too high, most of all in the magnets Fe and FeSn, at 1.7 and 2.6 times the measured."}, "notes": ["BoltzTraP2 interpolated the bands from 8575 irreducible k-points. The sums over the Fermi surface are at 300 K, without spin–orbit coupling. The plasma frequency is Drude's, unscreened. All electrons are taken to have one mean free path λ, which isn't calculated. Correlations that make electrons heavier are left out."], "values": {"plasma_frequency_eV": 5.23, "rms_fermi_velocity_1e5_m_per_s": 6.37, "resistivity_times_mean_free_path_1e-16_ohm_m2": 12.5, "lowest_plasma_frequency_eV": 4.98, "highest_plasma_frequency_eV": 5.35, "resistivity_times_mean_free_path_along_best_axis_1e-16_ohm_m2": 11.8, "resistivity_times_mean_free_path_along_worst_axis_1e-16_ohm_m2": 14.3}, "structure": {"cell": {"a": 3.851, "c": 20.163}, "sites": [["Ca", "1a", 0, 0, 0], ["Ca", "2g", 0, 0, 0.2064], ["Ca", "2g", 0, 0, 0.4127], ["Mg", "2h", 0.5, 0.5, 0.1035], ["Mg", "2h", 0.5, 0.5, 0.3083], ["Ag", "1d", 0.5, 0.5, 0.5]], "relaxed_in": "r²SCAN", "starting_structure": "a calculated one from the Alexandria database"}, "ground_state": {"method": "r²SCAN", "program": "dft", "energy_above_hull_meV_per_atom": 40, "magnetic_order": "none"}, "notes_on_the_results": {"notes": ["The plasma frequency is 5.35 eV in the ab plane and 4.98 along c, with a root mean square of 5.23. On their own k-mesh, these sums have 0.77 states per eV and atom at the Fermi level.", "The resistivity times λ is 11.8 × 10⁻¹⁶ Ω m² in the ab plane and 14.3 along c, with a harmonic mean of 12.5."]}, "run_times": {"this_property": ["r²SCAN single point with band energies (10 atoms, 144 k-points, bands at 44 k-points): 22 s on 4 vCPUs (AMD EPYC).", "r²SCAN single point with band energies, 17 runs (10 atoms, 144 k-points): from 11 s (bands at 200 k-points) to 45 s (bands at 1,715 k-points) on 16 vCPUs (AMD EPYC), summing to 7.4 min.", "BoltzTraP2, band interpolation and Boltzmann transport, 6 runs (10 atoms, 11 bands): from 11 s (44 irreducible k-points) to 1.7 min (3,125 irreducible k-points) on 4 vCPUs, summing to 2.9 min.", "BoltzTraP2, band interpolation and Boltzmann transport (10 atoms, 11 bands, 8,575 irreducible k-points): 7.5 min on 32 vCPUs (AMD EPYC).", "Together these used 6.2 vCPU-hours."]}}